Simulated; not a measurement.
{"formula": "Cs8Sb2Se", "space_group": "Immm", "property": "Bader charges", "method": {"name": "r²SCAN+rVV10, with Bader's analysis of the density", "program": "our DFT code", "known_error": "In our tests on over 100 crystals, our DFT code's and VASP's mean charges of an element differed by 0.01 e in the median, and by about 0.3 e at most, in perchlorates, where our DFT code's match a calculation with all the electrons."}, "notes": ["A Bader charge is not an oxidation state: in a salt it's usually smaller, and in an alloy it also counts how the atoms share the space.", "Our own script averages the atoms' charges, and gives any maximum of the density on a bond between two like atoms of a non-metal or metalloid to those atoms.", "The values leave out spin–orbit coupling.", "The remaining notes are on the crystal's structure and ground state.", "Without spin–orbit coupling, a narrow gap in r²SCAN+rVV10 of a compound of Sb, Te, Hg or Tl can be too wide as well as too narrow."], "values": {"mean_charges_e": {"Cs": 0.66, "Sb": -1.88, "Se": -1.49}, "mean_basin_volumes_Å3": {"Cs": 41.1, "Sb": 66.6, "Se": 52.1}}, "structure": {"cell": {"a": 6.332, "b": 8.668, "c": 19.121}, "sites": [["Cs", "4g", 0, 0.2556, 0], ["Cs", "4i", 0, 0, 0.1905], ["Cs", "8l", 0, 0.2435, 0.356], ["Sb", "4j", 0.5, 0, 0.3213], ["Se", "2b", 0, 0.5, 0.5]], "relaxed_in": "r²SCAN+rVV10", "starting_structure": "a calculated one from the Alexandria database"}, "ground_state": {"method": "r²SCAN+rVV10", "program": "our DFT code", "energy_above_hull_meV_per_atom": 14, "magnetic_order": "none"}, "notes_on_the_results": {"notes": ["The basins leave out 2% of the cell, where the density is under 0.001 electrons per bohr³."]}, "run_times": {"this_property": ["Our DFT code, r²SCAN+rVV10 single point with Bader charges (11 atoms, 72 k-points): 59 s on 4 vCPUs (Intel Xeon)."]}}